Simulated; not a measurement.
{"reaction": "[As(OH)₃] + C₄H₆O₆ ⇌ [As(C₄H₄O₆)(OH)] + 2 H₂O", "what": "Exchange of hydroxide, oxide or water for C₄H₆O₆, to give As(III) with 1 × L-tartrate, at a net charge of 0", "ligand": {"name": "L-tartrate", "as_a_neutral_molecule": "C₄H₆O₆", "SMILES_without_its_movable_protons,_and_with_its_donors_numbered": "[O-:2]C(=[O:3])[C@H]([O-:1])[C@@H]([O-:6])C([O-:4])=[O:5]"}, "about": "An equilibrium in water at 25 °C and infinite dilution, of the sort that decides what wet etches, cleans and polishes dissolve and keep in solution. A complex here has one central atom, and is given in its lowest form found, with whatever number of bound waters that has. Ions and ligands are crossed to fill series, so many of these species would really precipitate, polymerise or react further, or form too slowly to be seen, and none of that is considered.", "series": ["Exchange of hydroxide, oxide or water for C₄H₆O₆, to give M(III) with 1 × L-tartrate, at a net charge of 0", "Exchange of hydroxide, oxide or water for L, with a charge of 0, to give As(III) with 1 × L, at a net charge of 0", "Exchange of hydroxide, oxide or water for C₄H₆O₆, to give As(III) with n × L-tartrate, at a net charge of 0", "Exchange of hydroxide, oxide or water for C₄H₆O₆, to give As(III) with 1 × L-tartrate, at a net charge of q"], "method": {"solvent": "There are two models of the water, both inside a continuum. The fuller one gives each solute 12 explicit outer waters, beyond any that are bound to its centre. The other has no outer waters. The continuum has no hydrogen bonds, and hydrates small or highly charged ions too weakly, so without outer waters a reaction that neutralises charge is often too favourable by many powers of ten.", "structures": "The learned potential OrbMol-v2, with a cheap continuum and corrections from DFT, searched the number of bound waters, the donors, the protons' places, the shape and the conformation. The lowest forms were then relaxed in B3LYP-D4 by PySCF, in C-PCM water with SMD's radii, with def2-SVP on H to F, def2-TZVP on heavier atoms (less the main groups' f functions), and diffuse functions on N, chalcogens and halogens. They were ranked by their free energy in ωB97M-V, the main method, less 8 kJ/mol for each bound water, which is our estimate of its gain from outer waters. The lowest was given outer waters, as were any close second and any likely form with one or two more bound waters, which may last only among outer ones. The lowest of those was then taken, by that method and the potential's vibrations, or by DFT's own where those were in doubt. It's used in every method. The model with no outer waters uses the form from which that cluster was begun, which needn't be its own lowest. Except under its clusters, a species is described below as it is with no outer waters.", "outer_waters": "The learned potential searched about 250 arrangements of the outer waters on that form, and B3LYP-D4 relaxed the whole of the likeliest cluster in which the solute keeps its protons and ligands. Its vibrations are from one-sided differences of DFT's forces, less the potential's estimate of their anharmonic error. A solute X has the chemical potential of X(H₂O)₁₂, less that of (H₂O)₁₂ at a twelfth of the liquid's concentration. One minimum so stands for the liquid's many arrangements. Bound waters may come off as it relaxes, which leaves more than 12 outer ones, and those further ones are subtracted at water's own chemical potential. The solute's conformation isn't searched again among the waters, so it may keep an inner hydrogen bond that they would really open. A free ligand, or an ion with only water's ligands, usually has the mean of two or three independent searches. Any CCSD(T) value with outer waters is ωB97M-V's, plus what CCSD(T) changes in the reaction without them, in which each proton is for this counted as H₃O⁺ less H₂O. There is none if a species has another form among the waters.", "free_energies": "All methods share the terms for nuclear motion: a rigid rotor with B3LYP-D4's unscaled harmonic vibrations, from differences of its forces, with Grimme's free-rotor entropy for modes under about 100 cm⁻¹. Small imaginary wavenumbers, which waters' nearly free turns often give, count as real. The terms include the spin's multiplicity and the symmetry number, which for a complex and its clusters is that of its donors on the nearest ideal polyhedron, halved if it's chiral and its ligand isn't. A linear complex has the whole molecule's, if that is larger. Other forms, conformers and orbital degeneracy aren't counted. Solutes are at 1 mol/L, and water is the pure liquid.", "energies": "Final energies are single points by PySCF, in the def2-TZVPD basis with density fitting, in SMD's continuum of water at 25 °C, with SMD18's radii for Br and I and at least 2 Å for each metal. Elements past Kr have def2's scalar-relativistic core potentials, and there is no other relativity, no spin–orbit coupling and no counterpoise correction. The second continuum is C-PCM, with 1.2 times the van der Waals radii (1.32 Å for H, and at least 2.4 Å for metals) and no surface tensions. The values in a vacuum are on the same structures. There most ions with two or more negative charges don't bind their last electrons, which only the basis holds in. CCSD(T) is a composite estimate of its basis limit in a vacuum, with ωB97M-V's solvation energy added: Hartree–Fock in quadruple zeta, MP2's correlation extrapolated from triple and quadruple zeta (both by PySCF), and Psi4's DLPNO-CCSD(T) less its local MP2 in triple zeta, with its normal cut-offs, but for a tight one on pairs and looser ones on triples. The bases are jun-cc-pV(n+d)Z for H, B to F and Al to Cl, cc-pwCVnZ for the d block, and aug-cc-pwCVnZ less its highest diffuse shell for the heavier p block, with core potentials from Cu on. The d block's outer cores and the heavier p block's d shells are correlated, and other cores are frozen. On 14 small reactions of ours, the local approximation was 0.014 eV (0.6% of their mean size) from canonical CCSD(T) on average, and at most 0.04 eV (3%), and bound every complex a little too weakly.", "water": "With outer waters, a water molecule's chemical potential is the step from (H₂O)₁₂ to (H₂O)₁₃, by the means of about 16 searches of each. Without them, it's that of one molecule in the continuum, at 55.34 mol/L.", "properties": "Charges, spins and Wiberg's bond orders are of ωB97M-V's orbitals in SMD, in intrinsic atomic orbitals that are built on the free atoms' Hartree–Fock orbitals. The frontier levels are that calculation's too, where the lowest empty one is often a diffuse state, and the dipole is about the centre of mass.", "tests": "Of 464 species that were searched again with twice the starts, 13 came out over 14 kJ/mol lower with outer waters, which is 2.5 powers of ten in a constant, and 13 as much higher. The largest fall was 25 kJ/mol. Of 925 searches of outer waters on ions that had several, 1 ended over 25 kJ/mol above their middle one, or the lower of two. Such a stray is left out, but wouldn't be noticed in a complex with a ligand, which nearly always has only one. In 189 reactions with no outer waters, ωB97M-V/def2-QZVPPD was 2.9 kJ/mol from the main method on average (4.2% of their free energies' mean size). In 189 reactions with no outer waters, ωB97M-V by Psi4 was 0.9 kJ/mol from the main method on average (1.3% of their free energies' mean size).", "runs": "The runs below include those on rival forms, whose warnings needn't apply to the forms that are used."}, "doubts": ["Some of these results are doubtful; see the notes after them."], "results": [{"model": "with 12 outer waters", "equation": "[As(OH)₃] + C₄H₆O₆ ⇌ [As(C₄H₄O₆)(OH)] + 2 H₂O", "known_error": "We found too few measured constants of this sort to check it. As a rough guide, this is the check of our binding constants. Against 553 binding constants that were measured, or follow from measured constants, ωB97M-V's values with 12 outer waters were 2.5 powers of ten off on average (50% of their mean size), with a mean error of +1.8.", "scatter": "Independent searches of one solute's outer waters scatter by about 6 kJ/mol, which here is a standard deviation of about 1.3 in the value.", "log₁₀ K of exchange": {"ωB97M-V": 1.9, "PBE0-D3(BJ)": 1.6, "r²SCAN-D4": 0.4, "CCSD(T)": 2.7}, "agreement": "The 4 methods agree in sign, and span 2.3, or 121% of ωB97M-V's value. They share the structures and the model of the water, whose errors aren't in that spread."}, {"model": "with no outer waters", "equation": "[As(OH)₃] + C₄H₆O₆ ⇌ [As(C₄H₄O₆)(OH)] + 2 H₂O", "known_error": "We found too few measured constants of this sort to check it. As a rough guide, this is the check of our binding constants. Against 553 binding constants that were measured, or follow from measured constants, ωB97M-V's values with no outer waters were 9.3 powers of ten off on average (185% of their mean size), with a mean error of +9.3.", "log₁₀ K of exchange": {"ωB97M-V": 1.5, "PBE0-D3(BJ)": 0.9, "r²SCAN-D4": 0.3, "LC-ωPBE-D3(BJ)": 1.5, "CCSD(T)": 2.3}, "agreement": "The 5 methods agree in sign, and span 2.0, or 133% of ωB97M-V's value. They share the structures and the model of the water, whose errors aren't in that spread.", "in_another_continuum": {"ωB97M-V in C-PCM": 0.3}}], "free_energy's_parts_kJ_per_mol": {"ωB97M-V energy in a vacuum": -0.4, "ωB97M-V SMD solvation": -2.5, "B3LYP-D4 nuclear motion, with spin and symmetry": -5.3, "total with no outer waters": -8.3, "ωB97M-V change to the model with outer waters": -2.6, "total with 12 outer waters": -10.9}, "species": [{"species": "[As(OH)₃]", "spin": "singlet", "coordination_number": 3, "shape": "trigonal pyramidal", "bonds_to_the_centre": [{"donor": "OH", "B3LYP-D4_lengths_Å": [1.812, 1.813, 1.828], "ωB97M-V_bond_orders": [0.8, 0.8, 0.78]}], "ωB97M-V_charges_e": {"As": 1.37, "OH, on average": -0.46}, "most_positive_proton": {"on": "O", "ωB97M-V_charge_e": 0.409, "B3LYP-D4_bond_length_Å": 0.972}, "ωB97M-V_levels_eV": {"highest filled": -9.867, "lowest empty": 1.275}, "ωB97M-V_dipole_D": 6.51, "ωB97M-V_SMD_solvation_energy_kJ_per_mol": -93.2, "CCSD_T1_diagnostic": 0.0151, "B3LYP-D4_zero_point_energy_kJ_per_mol": 103.4, "B3LYP-D4_symmetric_stretch_of_the_bonds_to_the_centre_cm⁻¹": 636, "symmetry_number": 3, "searched": {"relaxations by the learned potential": 264, "constitutions ranked by DFT": 7, "forms that DFT began to relax": 8}, "its_clusters_with_outer_waters": [{"hydrogen_bonds_given_to_the_outer_waters": 3, "hydrogen_bonds_taken_from_them": 4, "ωB97M-V_charge_on_them_e": 0.0, "B3LYP-D4_bonds_to_the_centre_Å": {"OH": [1.79, 1.818, 1.839]}, "ωB97M-V_chemical_potential_less_that_with_no_outer_waters_kJ_per_mol": 15.4}, {"hydrogen_bonds_given_to_the_outer_waters": 3, "hydrogen_bonds_taken_from_them": 3, "ωB97M-V_charge_on_them_e": 0.01, "B3LYP-D4_bonds_to_the_centre_Å": {"OH": [1.804, 1.807, 1.829]}, "ωB97M-V_chemical_potential_less_that_with_no_outer_waters_kJ_per_mol": 18.3}, {"hydrogen_bonds_given_to_the_outer_waters": 3, "hydrogen_bonds_taken_from_them": 4, "ωB97M-V_charge_on_them_e": -0.03, "B3LYP-D4_bonds_to_the_centre_Å": {"OH": [1.805, 1.807, 1.829]}, "ωB97M-V_chemical_potential_less_that_with_no_outer_waters_kJ_per_mol": 13.8}]}, {"species": "C₄H₆O₆", "spin": "singlet", "the_ligands'_movable_protons_are_on": {"carboxyl O": 2, "alcohol O": 2}, "most_positive_proton": {"on": "O", "ωB97M-V_charge_e": 0.438, "B3LYP-D4_bond_length_Å": 0.977}, "ωB97M-V_most_negative_donor's_charge_e": -0.63, "ωB97M-V_levels_eV": {"highest filled": -10.452, "lowest empty": 0.773}, "ωB97M-V_dipole_D": 5.71, "ωB97M-V_SMD_solvation_energy_kJ_per_mol": -78.4, "CCSD_T1_diagnostic": 0.0147, "B3LYP-D4_zero_point_energy_kJ_per_mol": 299.2, "symmetry_number": 1, "searched": {"relaxations by the learned potential": 220, "constitutions ranked by DFT": 1, "forms that DFT began to relax": 5}, "its_clusters_with_outer_waters": [{"hydrogen_bonds_given_to_the_outer_waters": 3, "hydrogen_bonds_taken_from_them": 6, "ωB97M-V_charge_on_them_e": 0.05, "ωB97M-V_chemical_potential_less_that_with_no_outer_waters_kJ_per_mol": 4.9}, {"hydrogen_bonds_given_to_the_outer_waters": 4, "hydrogen_bonds_taken_from_them": 5, "ωB97M-V_charge_on_them_e": 0.13, "ωB97M-V_chemical_potential_less_that_with_no_outer_waters_kJ_per_mol": 5.6}, {"hydrogen_bonds_given_to_the_outer_waters": 3, "hydrogen_bonds_taken_from_them": 4, "ωB97M-V_charge_on_them_e": 0.14, "ωB97M-V_chemical_potential_less_that_with_no_outer_waters_kJ_per_mol": -3.9}]}, {"species": "[As(C₄H₄O₆)(OH)]", "spin": "singlet", "coordination_number": 3, "shape": "trigonal pyramidal", "bonds_to_the_centre": [{"donor": "alcohol O of C₄H₄O₆", "B3LYP-D4_lengths_Å": [1.828], "ωB97M-V_bond_orders": [0.76]}, {"donor": "carboxyl O of C₄H₄O₆", "B3LYP-D4_lengths_Å": [1.913], "ωB97M-V_bond_orders": [0.62]}, {"donor": "OH", "B3LYP-D4_lengths_Å": [1.78], "ωB97M-V_bond_orders": [0.89]}], "ωB97M-V_charges_e": {"As": 1.43, "C₄H₄O₆": -0.98, "OH": -0.45}, "the_ligands'_movable_protons_are_on": {"carboxyl O": 1, "alcohol O": 1}, "most_positive_proton": {"on": "O", "ωB97M-V_charge_e": 0.435, "B3LYP-D4_bond_length_Å": 0.977}, "ωB97M-V_levels_eV": {"highest filled": -10.555, "lowest empty": 0.874}, "ωB97M-V_dipole_D": 4.59, "ωB97M-V_SMD_solvation_energy_kJ_per_mol": -112.6, "CCSD_T1_diagnostic": 0.0157, "B3LYP-D4_zero_point_energy_kJ_per_mol": 281.6, "symmetry_number": 1, "searched": {"relaxations by the learned potential": 264, "constitutions ranked by DFT": 29, "forms that DFT began to relax": 9}, "B3LYP-D4_harmonic_wavenumbers_cm⁻¹": "49 53 107 127 173 202 225 247 270 326 328 367 411 469 516 537 596 613 623 642 651 692 782 844 900 913 997 1078 1128 1184 1206 1252 1271 1277 1308 1334 1381 1406 1748 1772 3065 3108 3433 3690 3782", "B3LYP-D4_atoms_Å": "As 0.000 0.000 0.000; O -2.979 3.635 -0.645; C -3.478 2.678 -0.092; O -4.619 2.109 -0.468; C -2.875 1.998 1.138; O -1.692 2.638 1.553; C -2.560 0.523 0.830; O -1.757 0.389 -0.326; C -1.838 -0.108 2.030; O -0.584 -0.429 1.770; O -2.364 -0.288 3.112; H -3.640 2.015 1.934; H -3.507 -0.017 0.680; O 0.616 1.631 0.358; H -4.979 2.566 -1.253; H -1.877 3.552 1.820; H -0.073 2.193 0.790", "its_clusters_with_outer_waters": [{"hydrogen_bonds_given_to_the_outer_waters": 2, "hydrogen_bonds_taken_from_them": 4, "ωB97M-V_charge_on_them_e": 0.03, "B3LYP-D4_bonds_to_the_centre_Å": {"alcohol O of C₄H₄O₆": [1.825], "carboxyl O of C₄H₄O₆": [1.919], "OH": [1.785]}, "ωB97M-V_chemical_potential_less_that_with_no_outer_waters_kJ_per_mol": -2.7}], "the_first_cluster's_B3LYP-D4_atoms_Å": "As 0.000 0.000 0.000; O -3.084 3.690 -0.905; C -3.405 2.972 0.036; O -4.609 2.515 0.247; C -2.420 2.527 1.119; O -1.152 3.104 0.977; C -2.298 0.991 1.115; O -1.750 0.510 -0.098; C -1.409 0.548 2.280; O -0.262 0.026 1.901; O -1.731 0.678 3.451; H -2.881 2.808 2.081; H -3.294 0.552 1.264; O 0.783 1.601 -0.108; H -5.331 2.888 -0.389; H -1.184 4.091 1.165; H 0.190 2.309 0.270; O -5.359 3.964 3.250; H -4.995 3.064 3.450; H -5.654 4.309 4.106; O -4.427 1.468 3.891; H -3.478 1.237 3.783; H -4.636 1.252 4.812; O -2.976 7.204 -3.125; H -2.298 6.747 -2.565; H -2.698 7.045 -4.039; O -3.836 6.043 2.125; H -4.450 6.313 1.399; H -4.272 5.262 2.531; O 1.426 2.485 -2.664; H 1.224 2.128 -1.769; H 2.348 2.234 -2.831; O -1.314 5.831 -1.430; H -0.441 5.578 -1.823; H -1.807 4.993 -1.312; O -4.868 5.438 -2.151; H -4.304 6.104 -2.611; H -4.227 4.794 -1.779; O -1.255 5.701 1.368; H -1.218 5.940 0.415; H -2.200 5.847 1.634; O 1.116 5.205 -2.513; H 1.176 5.541 -3.420; H 1.248 4.226 -2.593; O -6.589 3.461 -1.066; H -6.265 4.204 -1.610; H -6.975 3.883 -0.260; O -5.719 6.669 0.196; H -5.431 6.261 -0.655; H -6.367 6.032 0.566; O -7.252 4.595 1.338; H -8.127 4.652 1.748; H -6.634 4.287 2.045"}], "notes_on_the_results": {"doubts": ["[As(OH)₃]: In a cluster with outer waters: It has an imaginary wavenumber of 101i cm⁻¹, which was counted as real, so it may not be a minimum."]}, "run_times": ["a search by a learned potential (OrbMol-v2, with a cheap continuum), with single points by B3LYP-D4 in C-PCM water in PySCF, 2 runs (3 to 7 atoms): 18 to 61 s each on 8 vCPUs (AMD EPYC).", "relaxation of the likeliest forms by B3LYP-D4 in C-PCM water, in PySCF, 3 runs (3 to 10 atoms): 17 to 152 s each on 4 vCPUs (AMD EPYC).", "a search by a learned potential (OrbMol-v2, with a cheap continuum), with single points and forces by B3LYP-D4 in C-PCM water in PySCF (10 atoms): 76 s on 8 vCPUs (AMD EPYC).", "vibrations by B3LYP-D4 in C-PCM water, in PySCF, 2 runs (3 to 7 atoms): 5 to 64 s each on 4 vCPUs (AMD EPYC).", "def2-TZVPD single points in PySCF, in four functionals in SMD water, and in ωB97M-V also in C-PCM and a vacuum, 11 runs (3 to 17 atoms): 11 to 572 s each on 4 vCPUs (AMD EPYC).", "a search for forms with more bound waters by a learned potential (OrbMol-v2, with a cheap continuum), with single points by B3LYP-D4 in C-PCM water in PySCF, 2 runs (10 to 20 atoms): 20 to 69 s each on 8 vCPUs (AMD EPYC).", "a search of outer waters by a learned potential (OrbMol-v2, with a cheap continuum), 8 runs (43 to 56 atoms): 624 to 1,306 s each on 32 vCPUs (AMD EPYC, Intel Xeon).", "relaxation with outer waters by B3LYP-D4 in C-PCM water, in PySCF, 8 runs (43 to 56 atoms): 388 to 1,402 s each on 16 vCPUs (AMD EPYC, Intel Xeon).", "vibrations with outer waters by B3LYP-D4 in C-PCM water, in PySCF, 11 runs (43 to 53 atoms): 1,365 to 2,867 s each on 32 vCPUs (AMD EPYC, Intel Xeon).", "def2-TZVPD single points in PySCF, in three functionals in SMD water, 6 runs (43 to 52 atoms): 483 to 1,033 s each on 16 vCPUs (AMD EPYC, Intel Xeon).", "a search by a learned potential (OrbMol-v2, with a cheap continuum), with single points by B3LYP-D4 in C-PCM water in PySCF (16 atoms): 230 s on 16 vCPUs (AMD EPYC).", "relaxation of the likeliest forms by B3LYP-D4 in C-PCM water, in PySCF, 2 runs (16 to 20 atoms): 200 to 566 s each on 8 vCPUs (AMD EPYC).", "vibrations by B3LYP-D4 in C-PCM water, in PySCF, 2 runs (16 to 17 atoms): 182 to 357 s each on 16 vCPUs (AMD EPYC, Intel Xeon).", "a search by a learned potential (OrbMol-v2, with a cheap continuum), with single points and forces by B3LYP-D4 in C-PCM water in PySCF (23 atoms): 504 s on 16 vCPUs (AMD EPYC).", "def2-TZVPD single points in PySCF, in three functionals in SMD water, 2 runs (53 to 56 atoms): 889 to 1,126 s each on 32 vCPUs (AMD EPYC, Intel Xeon)."]}